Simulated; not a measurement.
{"formula": "C9H8N4", "space_group": "P4_2/n", "property": "Bader charges", "method": {"name": "r²SCAN+rVV10, with Bader's analysis of the density", "program": "our DFT code", "known_error": "In our tests on over 100 crystals, our DFT code's and VASP's mean charges of an element differed by 0.01 e in the median, and by about 0.3 e at most, in perchlorates, where our DFT code's match a calculation with all the electrons."}, "notes": ["Sites are numbered by element in the order of the structure's list, and are given only where an element's atoms differ by 0.05 e or more.", "A Bader charge is not an oxidation state: in a salt it's usually smaller, and in an alloy it also counts how the atoms share the space.", "Our own script averages the atoms' charges, and gives any maximum of the density on a bond between two like atoms of a non-metal or metalloid to those atoms.", "The remaining notes are on the crystal's structure and ground state.", "In a crystal of molecules, the gap in r²SCAN+rVV10 was typically 35 to 45% narrower than by G₀W₀ in our tests."], "values": {"mean_charges_e": {"C": 0.59, "H": 0.12, "N": -1.56}, "charges_of_unlike_sites_e": {"C1": 0.09, "C2": 0.92, "C3": 0.39}, "mean_basin_volumes_Å3": {"C": 12.1, "H": 5.5, "N": 16.9}}, "structure": {"origin_choice": 2, "cell": {"a": 8.236, "c": 6.561}, "sites": [["C", "2a", 0.25, 0.25, 0.25], ["C", "8g", 0.0343, 0.6973, 0.1255], ["C", "8g", 0.1356, 0.3532, 0.3822], ["H", "8g", 0.0556, 0.2752, 0.4722], ["H", "8g", 0.0609, 0.4311, 0.2855], ["N", "8g", 0.0457, 0.2243, 0.9831]], "relaxed_in": "r²SCAN+rVV10", "starting_structure": "a measured one from the Crystallography Open Database"}, "ground_state": {"method": "r²SCAN+rVV10", "program": "our DFT code", "energy_above_hull_meV_per_atom": 484, "magnetic_order": "none"}, "run_times": {"this_property": ["Our DFT code, r²SCAN+rVV10 single point with Bader charges (42 atoms, 96 k-points): 20 s on 16 vCPUs (AMD EPYC)."]}}